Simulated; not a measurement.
{"formula": "MnGa2SeS3", "space_group": "P1", "property": "lattice thermal conductivity", "of": {"temperature_K": 300}, "method": {"name": "the phonons' Boltzmann equation with three-phonon, four-phonon and isotope scattering but none by spins, and wave-like tunnelling between branches, on forces from r²SCAN", "program": "The DFT code, phono3py 4.13 and FourPhonon 1.3, with our own scripts for the force constants", "known_error": "In our test of r²SCAN near 300 K on 44 crystals that are bonded in three dimensions, it lay typically 13% above single crystals' measured values and 50% above polycrystals', and one in ten was off by a factor of 2. None of those was a metal or a magnet, or held hydrogen."}, "notes": ["Se and S are ordered here on sites with like surroundings, over which a real sample may mix them at random. The conductivity is the ordered model's. Scattering by disorder is left out, so the disordered alloy's may be several times lower, above all where it mixes unlike masses.", "The conductivity is a mean over directions, for the perfect lattice as it is at 0 K, whether or not that survives to this temperature.", "The force constants were fitted to the forces in 142 randomly displaced supercells, with Born charges found by perturbation theory with PBEsol+U, on the crystal as relaxed in that, with a U of 3.9 eV on Mn.", "The forces are those of the antiferromagnetic state that was calculated, at 0 K. Heat that the spins carry is left out, and so is their scattering of phonons. That scattering would lower the lattice's part, above all where the spins are disordered. In our test at 300 K, MnF₂, MnO and MnTe, and NiO and Fe₂O₃ with a U, came out at 0.7 to 1.4 times their measured conductivities, but Cr₂O₃ at 3.4 times.", "The strongest bonds set the cubic forces' share, which says little of a loosely held atom.", "The carriers' medians are weighted by the heat that each mode carries, and that of the free path needn't be the product of the other two. These medians follow whichever modes still carry the heat, so more scattering can raise them.", "Branches are counted from the lowest at each wavevector.", "The phonons' mesh has 1,573 wavevectors, and a listed mode's share of the heat is that of all its equivalent wavevectors together. The modes nearest Γ also stand for the longer waves that the mesh misses, so their shares, and those of the lowest frequencies, depend on the mesh.", "Tunnelling between branches is in the conductivity, and is left out of the shares of the heat and of the medians.", "The grains' walls are taken to scatter every phonon. The values by axis within one grain include tunnelling.", "An element's sites are numbered in the order in which the structure lists them.", "The heat capacity and the diffusivity too are the vibrations' alone.", "Wavevectors q are in the reciprocal axes of the conventional cell.", "The remaining notes are on the crystal's structure and ground state.", "r²SCAN can choose the wrong magnetic order, or give one to a crystal that really has none."], "caution": "The crystal's structure or ground state is in some doubt; see the notes after the results.", "values": {"conductivity_W_per_m_K": 9.2, "conductivity_by_axis_W_per_m_K": {"a": 7.8, "b": 8.0, "c": 10}, "principal_conductivities_W_per_m_K": [7.6, 8.2, 12], "isotopically_pure_conductivity_W_per_m_K": 9.4, "conductivity_in_100_nm_grains_W_per_m_K": 4.3, "conductivity_by_axis_within_one_100_nm_grain_W_per_m_K": {"a": 3.6, "b": 3.8, "c": 4.9}, "frequency_below_which_heat_is_carried_in_100_nm_grains_cm-1": {"50%": 54, "90%": 97}, "percent_of_heat_by_the_lowest_three_branches_in_100_nm_grains": 84, "lattice_thermal_diffusivity_mm2_per_s": 5.5, "isochoric_heat_capacity_MJ_per_m3_K": 1.66, "heat_carriers": {"median_free_path_nm": 110, "median_speed_km_per_s": 2.5, "median_lifetime_ps": 44, "percent_of_heat_capacity_that_carries_half_the_heat": 1.0}, "frequency_below_which_heat_is_carried_cm-1": {"50%": 43, "90%": 76}, "percent_of_heat_by_frequency_cm-1": {"0 to 20": 13, "20 to 30": 18, "30 to 40": 13, "40 to 50": 18, "50 to 60": 16, "60 to 70": 10, "70 to 80": 4, "80 to 90": 2, "90 to 100": 2, "over 100": 4}, "percent_of_heat_by_branch": {"1": 35, "2": 31, "3": 26, "4": 2, "5": 2, "6": 2, "7 to 21": 3}, "modes_that_carry_the_most_heat": [{"branch": 3, "at": "q = (1/13, 0, 0)", "equivalent_wavevectors": 2, "frequency_cm-1": 23, "speed_km_per_s": 4.3, "lifetime_ps": 130, "percent_of_heat": 1.5}, {"branch": 3, "at": "q = (0, 1/11, 0)", "equivalent_wavevectors": 2, "frequency_cm-1": 26, "speed_km_per_s": 4.2, "lifetime_ps": 120, "percent_of_heat": 1.5}, {"branch": 3, "at": "q = (0, 0, 1/11)", "equivalent_wavevectors": 2, "frequency_cm-1": 24, "speed_km_per_s": 4.1, "lifetime_ps": 140, "percent_of_heat": 1.5}, {"branch": 1, "at": "q = (1/13, 0, 0)", "equivalent_wavevectors": 2, "frequency_cm-1": 11, "speed_km_per_s": 2.7, "lifetime_ps": 320, "percent_of_heat": 1.4}, {"branch": 1, "at": "q = (0, 1/11, 0)", "equivalent_wavevectors": 2, "frequency_cm-1": 13, "speed_km_per_s": 2.9, "lifetime_ps": 200, "percent_of_heat": 1.2}, {"branch": 2, "at": "q = (1/13, 0, 0)", "equivalent_wavevectors": 2, "frequency_cm-1": 15, "speed_km_per_s": 2.9, "lifetime_ps": 230, "percent_of_heat": 1.2}, {"branch": 1, "at": "q = (0, 1/11, −1/11)", "equivalent_wavevectors": 2, "frequency_cm-1": 13, "speed_km_per_s": 2.5, "lifetime_ps": 260, "percent_of_heat": 1.2}, {"branch": 3, "at": "q = (0, 1/11, −1/11)", "equivalent_wavevectors": 2, "frequency_cm-1": 28, "speed_km_per_s": 4.5, "lifetime_ps": 78, "percent_of_heat": 1.1}], "heat_capacity_weighted_anharmonic_linewidth_percent_of_frequency": 1.1, "cubic_forces_at_classical_thermal_displacements_percent_of_harmonic": 19, "four_phonon_percent_of_heat_carrying_phonons_scattering": 8, "tunnelling_percent_of_conductivity": 1}, "structure": {"cell": {"a": 5.486, "b": 5.558, "c": 6.459, "alpha": 114.55, "beta": 114.6, "gamma": 90.58}, "sites": [["Mn", "1a", 0, 0, 0], ["Ga", "1a", 0.2323, 0.7448, 0.4866], ["Ga", "1a", 0.4854, 0.5056, 0.9913], ["Se", "1a", 0.6044, 0.1344, 0.7164], ["S", "1a", 0.1189, 0.6152, 0.7336], ["S", "1a", 0.3742, 0.3959, 0.2507], ["S", "1a", 0.8583, 0.8654, 0.2509]], "relaxed_in": "r²SCAN", "starting_structure": "a calculated one from the Open Quantum Materials Database"}, "ground_state": {"method": "r²SCAN", "program": "dft", "energy_above_hull_meV_per_atom": 3, "magnetic_order": "antiferromagnetic"}, "notes_on_the_results": {"notes": ["The direction of the lowest principal value lies 32° from a.", "The conductivity would be 9% higher without four-phonon scattering, and unchanged in the relaxation-time approximation.", "Our own correction for the longest sound waves, which phono3py's mesh samples poorly, gives 11% of the conductivity.", "By the fitted force constants, the lowest optical mode at Γ is 90 cm⁻¹, with 35% of its kinetic energy on Se, 26% on Mn, 19% on Ga and 19% on S; and the lowest mode of the waves that double the cell, at q = (0, 1/2, 1/2), is 46 cm⁻¹, with 39% of its kinetic energy on Ga (22% on Ga1 and 17% on Ga2), 28% on Se, 18% on S and 15% on Mn. A mode can be low because its atoms are heavy, so these shares needn't show which atom is held most loosely.", "A separate calculation of its harmonic spectrum, by frozen waves, found no imaginary mode at its own wavevectors.", "The remaining notes are on the crystal's structure and ground state.", "Without a U, the gap in r²SCAN of a compound with moments on an open d shell can be several times too narrow."]}, "run_times": {"this_property": ["Drawing of randomly displaced supercells: 2 s on 4 vCPUs (AMD EPYC).", "r²SCAN single point, 146 runs (spin-polarised): from 14 s (42 atoms, 6 k-points) to 66 s (70 atoms, 12 k-points) on 16 vCPUs (AMD EPYC), summing to 74 min.", "PBEsol+U single point (14 atoms, 32 k-points, spin-polarised): 17 s on 4 vCPUs (AMD EPYC).", "PBEsol+U single point (14 atoms, 140 k-points, spin-polarised): 20 s on 16 vCPUs (AMD EPYC).", "PBEsol+U relaxation (14 atoms, 32 k-points, spin-polarised, 6 steps): 18 s on 16 vCPUs (AMD EPYC).", "PBEsol+U single point with band energies, 2 runs (14 atoms, 140 k-points, spin-polarised): 20 s (bands at 14 k-points) and 34 s (bands at 100 k-points) on 16 vCPUs (AMD EPYC).", "PBEsol+U DFPT permittivity and Born charges with their ground state (14 atoms, 60 k-points, further k-points of its own for the field's response, spin-polarised): 81 s on 16 vCPUs (AMD EPYC).", "phono3py and FourPhonon, phonon Boltzmann transport with three-phonon scattering and randomly sampled four-phonon processes, after a fit of force constants to given forces (7 atoms, 1,573 three-phonon q-points): 11 min on 16 vCPUs (AMD EPYC).", "Together these used 23 vCPU-hours."]}}